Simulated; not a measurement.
{"formula": "Ni3Bi2", "space_group": "Ibam", "property": "electric field gradients and quadrupole couplings", "method": {"name": "r²SCAN", "program": "our DFT code", "known_error": "In our tests on 74 crystals, 83 quadrupole couplings of various elements lay typically 10% from the measured ones, and within 25% four times in five, though small ones can be far off."}, "notes": ["The gradients are for atoms at rest. Vzz is the tensor's principal value of largest size. A coupling is the size of eQVzz/h, for the isotope's tabulated quadrupole moment Q (Stone, IAEA, INDC(NDS)-0833, 2021, and for Bi arXiv:2503.19488). A site's number counts its element's sites in the structure's order. The gradients are calculated with harder PAW data than usual, which can change the gradients at elements other than Bi by about a tenth.", "Spin–orbit coupling is left out, which can move the gradients at and beside Bi. In our tests it moved some heavy elements' by next to nothing, and Bi's in Bi₂Se₃ by over half."], "caution": "Some of these results are doubtful; see the notes after them.", "structure": {"cell": {"a": 5.933, "b": 14.883, "c": 4.448}, "sites": [["Ni", "4a", 0, 0, 0.25], ["Ni", "8j", 0.1495, 0.4486, 0], ["Bi", "8j", 0.2472, 0.139, 0]], "relaxed_in": "r²SCAN", "starting_structure": "a guess, made by putting other elements into a known structure and scaling its cell"}, "values": {"sites": {"Ni1": {"Vzz_1e21_V_per_m2": 2.52, "asymmetry": 0.5, "isotope": "61Ni", "quadrupole_coupling_size_MHz": 9.88, "highest_NQR_line_MHz": 5.14}, "Ni2": {"Vzz_1e21_V_per_m2": 3.82, "asymmetry": 0.76, "isotope": "61Ni", "quadrupole_coupling_size_MHz": 15.0, "highest_NQR_line_MHz": 8.18}, "Bi": {"Vzz_1e21_V_per_m2": 31.5, "asymmetry": 0.45, "Vzz_axis": "at 87° to its shortest bond (to Ni)", "isotope": "209Bi", "quadrupole_coupling_size_MHz": 321, "highest_NQR_line_MHz": 52.6}}}, "ground_state": {"method": "r²SCAN", "program": "our DFT code", "energy_above_hull_meV_per_atom": 110, "magnetic_order": "none"}, "notes_on_the_results": {"notes": ["By Löwdin's projections, Bi's p orbital along the axis of Vzz holds 1.02 electrons, and the two across it 1.15 each on average. These counts move charge from anions to cations, so they compare only between sites with like neighbours, and to about 0.03 electron. In our tests an imbalance of under 0.2 electron followed the gradient poorly.", "The gradient at Ni1 and Ni2 is less sure than the known error says. In our repeats of gradients over 0.3 × 10²¹ V/m² that passed our other checks, our DFT code's and VASP's sizes differed by over a quarter at 17 of 48 sites of Ni and 12 of 44 of Ir, against 4% of all others.", "At Ni1 and Ni2, a coarser mesh of k-points may change the gradient by up to a quarter, or by 0.04 × 10²¹ V/m² where it is small.", "The remaining notes are on the crystal's structure and ground state.", "The crystal's relaxation moved far from the starting structure."]}, "run_times": {"this_property": ["Our DFT code, r²SCAN single point with electric field gradients, 2 runs (10 atoms, 800 eV cutoff): 40 s (1,125 k-points) and 54 s (1,944 k-points) on 16 vCPUs (AMD EPYC).", "Our DFT code, r²SCAN single point (10 atoms, 480 k-points): 49 s on 4 vCPUs (AMD EPYC).", "Together these used 28 vCPU-minutes."]}}